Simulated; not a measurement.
{"formula": "AgCuS", "space_group": "Pnma", "property": "barrier to an ion's migration", "of": {"ion": "Ag", "charge": 1, "mechanism": "vacancy", "path": "the easiest"}, "method": {"name": "r²SCAN in a supercell, on paths from nudged elastic bands in the learned potential PET-MAD", "program": "The DFT code, with UPET 0.3.1 and ASE 3.30 for the paths", "known_error": "For vacancies of singly charged cations in eleven crystals in our tests, plain r²SCAN missed measured barriers by 0.1 eV on average, and at worst by 0.3 eV."}, "notes": ["The barrier is the least energy, above the lowest form of one isolated vacancy, at which the hops that were found join into an endless path. The energy to make the vacancy, its binding to other defects, and zero-point motion are left out.", "The supercell has 48 atoms and repeats every 10.3 Å, with the crystal's lattice held. The vacancy is made by removing Ag⁺, against a uniform background charge, so no polaron goes with it.", "The potential's own figures, the hops' lengths and the size corrections come from structures that the learned potential PET-MAD relaxed and DFT didn't. The potential was trained on r²SCAN, and has no notion of charge.", "Each energy has its own size correction, for the strain between the defect and its periodic copies, which the potential finds in a cell of 288 atoms.", "The search follows a limited number of forms and hops, and can miss a lower path.", "Fixed settings of the search for hops, unless a run says otherwise: BFGS relaxes the defect's forms to 0.015 eV/Å or for 150 steps, whichever comes first. Each hop is first relaxed halfway along, in up to 5 of the roomiest ways past the atoms in between. Only hops that may bear on a barrier, and a few more, get a band, by one of those ways. Another way gets one only if its middle lies below that band's top, so a lower way can be missed. A band starts with 5 to 9 images between its ends, and has springs of 1 eV/Å² and the improved tangent. FIRE moves it to 0.3 eV/Å or for 25 steps, and then, with its top image climbing and looser limits for the others, to 0.04 eV/Å or for 80 steps. A band that passes a resting place is split there. A top image that hasn't settled is then moved on its own, by BFGS. A hop is given up if its ends relax to other places, if over 0.12 eV/Å is left on its top image, or if an atom jumps over 2.2 Å between images. In a larger cell BFGS relaxes each form and saddle to 0.01 eV/Å or for 110 steps, with a saddle kept from moving along its unstable mode, or along its band if none is found. It counts as lost there if its fastest atom's distance to one of its 4 nearest neighbours changes by over 0.3 Å. Any band still running 120 minutes into the search is stopped, and so is any relaxation at 180 minutes.", "Fixed settings of the denser bands in PET-MAD: up to 12 hops that still have no saddle, and may decide the easiest path or the barrier that was asked for, get such bands from two starts, and keep the lower. Those have 7 to 35 images between their ends, whatever number the run has set, and springs of 5 eV/Å². FIRE moves them whole for up to 250 steps, and only then do their top images climb, by BFGS. They are given up 220 minutes into the search, and in this potential the search's other two limits on time are 180 minutes longer than usual.", "Fixed settings of DFT's correction of a hop: it takes up to 10 quasi-Newton steps, which start from the potential's force constants and move no atom over 0.2 Å. They end once the next is predicted to change the energy by under 0.02 eV, or 0.06 after the last that is allowed, and that change is added. A saddle whose first forces reach 0.15 eV/Å (rms) is also tested by a step off it, if any step is left.", "The remaining notes are on the crystal's structure and ground state.", "A measured crystal that otherwise matches it is reported with a distortion to a lower symmetry, which the calculated one lacks.", "r²SCAN puts Cu's and Ag's filled d levels too high, so such a compound's gap is typically 0.6 to 1.1 eV too narrow, and can close."], "caution": "Some of these results are doubtful; see the notes after them.", "values": {"barrier_eV": 0.03, "path_crosses_the_crystal": "along b", "hops_calculated_in_DFT": [{"between": "the plain vacancy and the split vacancy", "length_Å": 1.48, "saddle_above_the_lowest_form_eV": 0.03}], "energy_above_the_lowest_form_eV": {"the plain vacancy": 0.0, "the split vacancy": 0.01}, "neighbours_of_the_moving_ion": {"at_the_limiting_saddle": "2 S at 2.46 to 2.54 Å and 3 Cu at 2.71 to 2.82 Å", "nearest_other_atom_there": "S at 3.01 Å", "nearest_S_there_had_they_not_moved": "2.49 to 2.56 Å", "nearest_S_when_it_is_on_its_lattice_site": "2 at 2.50 Å"}, "size_correction_in_the_barrier_eV": -0.02, "by_the_learned_potential_alone": {"barrier_eV": 0.04, "energies_along_the_limiting_hop_without_size_correction_eV": [0.01, 0.02, 0.05, 0.06, 0.07, 0.06, 0.05], "limiting_hop_bows_by_Å": 0.1}}, "structure": {"cell": {"a": 8.156, "b": 3.98, "c": 6.577}, "sites": [["Ag", "4c", 0.0127, 0.25, 0.1787], ["Cu", "4c", 0.24, 0.25, 0.8015], ["S", "4c", 0.2268, 0.25, 0.4519]], "relaxed_in": "r²SCAN", "starting_structure": "a measured one from the Crystallography Open Database"}, "ground_state": {"method": "r²SCAN", "program": "dft", "energy_above_hull_meV_per_atom": 17, "magnetic_order": "none"}, "notes_on_the_results": {"notes": ["As the potential relaxes it, without DFT, the vacancy is lowest on a single site. It is as low when split, with one Ag between two empty sites that lie 3.09 Å apart (that Ag has 2 S at 2.45 Å and 4 Cu at 2.70 to 3.10 Å).", "For the other form, DFT's energy is that of a structure which the potential relaxed and DFT didn't, since DFT's forces on it were already small.", "On the potential's vacancy and saddle, r²SCAN found forces of 0.05 eV/Å (rms). Relaxing them in r²SCAN moved atoms by up to 0.07 Å. That took 1 step for the vacancy and 1 step for the saddle.", "Of 24 candidate hops, the potential has a finished band for 20. The search dropped 1 of the 24 beforehand, for lying over about 5 eV halfway or for sliding to another resting place. With no correction for the cell's size, it has the limiting hop's top at 0.07 eV. The lowest hops that this calculation left to the potential are one from the plain vacancy to the split vacancy, in which 2 atoms move, but not in step, by 4.68 and 1.48 Å, with its top at 0.05 eV; one from the plain vacancy to the plain vacancy, of 4.68 Å, at 0.06 eV; one from the split vacancy to the split vacancy, in which 3 atoms move, but not in step, by 3.98, 1.61 and 1.48 Å, at 0.52 eV. Those with no finished band include one from the plain vacancy to the split vacancy, in which 2 atoms move, by 5.46 and 1.48 Å, whose roughly relaxed middle lies at 0.48 eV.", "Joining hops into one network in all three directions takes 0.72 eV, by a calculation that rests partly on structures which only the potential relaxed. The search tries no hop longer than 6.3 Å, and the 0.72 eV hop is nearly that long, so it may have missed a lower path.", "In the supercell the potential has 0.07 eV for the saddle that limits its own easiest path, and on the same structures, with no atom moved, a second potential, PET-OMat, has 0.03 eV.", "The remaining notes are on the crystal's structure and ground state.", "The crystal's relaxation began in space group Pmc2_1 with 12 atoms in the primitive cell, and ended within 0.03 Å of the higher symmetry of space group Pnma."]}, "run_times": {"this_property": ["The learned potential PET-MAD, relaxations and nudged elastic bands for a vacancy's hops, then single points of the smaller cell in PET-OMat (47 atoms, at least 20 paths, minima and saddles relaxed again with 287 atoms): 56 min on 16 vCPUs (AMD EPYC).", "The learned potential PET-MAD, finite-difference Hessian to precondition DFT's steps, 3 runs (47 atoms): 26 to 27 s each on 4 vCPUs (Intel Xeon), summing to 80 s.", "r²SCAN single point, 5 runs (47 atoms, 9 k-points, charged cell): 13 to 18 s each on 16 vCPUs (AMD EPYC), summing to 78 s.", "Together these used 15 vCPU-hours."]}}